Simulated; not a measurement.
{"formula": "K2NaIrCl6", "space_group": "I4/m", "property": "refractive index and optical absorption", "method": {"name": "r²SCAN+rVV10 by independent particles, moved to HSE06's gap, without excitons, local fields, phonons or spin–orbit coupling", "program": "dft", "known_error": "In our tests on 54 crystals with direct gaps over 1.2 eV, it missed the refractive index measured below the gap by 3% on average, while Abbe numbers were about a quarter too high, and absorption near the edge was often only half the measured."}, "notes": ["If p, d or f levels of Ir form a band edge, spin–orbit coupling mixes them, which can brighten a weak or forbidden transition, though not one that parity forbids, and can shrink the spread between polarisations.", "If this gap lies between the filled and the empty d levels of Ir, excitations within that shell can absorb light far below it.", "The onsets share the error of HSE06's gap. We have no test on such crystals, and in our tests on nine compounds of Pd, Pt or Ir without moments, none an oxide, fluoride or chloride, HSE06 missed the measured gap by 0.3 eV on average, either way.", "Coordinates of k are in the reciprocal axes of the conventional cell.", "The remaining notes are on the crystal's structure and ground state.", "In our tests on compounds of Rh, Ir, Pd, Pt or Au with oxygen or a halogen, the gap in r²SCAN+rVV10 was typically 30 to 50% narrower than HSE06's, which may itself be too wide.", "With spin–orbit coupling a gap in r²SCAN+rVV10 is usually too narrow, so it needn't be nearer the real one than the gap without."], "caution": "Some of these results are doubtful; see the notes after them.", "values": {"refractive_index_at_long_wavelengths": 1.8, "electronic_permittivity": 3.23, "refractive_index_at_589_nm": 1.83, "refractive_index_at_589_nm_by_polarisation": {"across c": 1.84, "along c": 1.83}, "birefringence_at_long_wavelengths": 0.004, "birefringence_at_589_nm": 0.008, "abbe_number": 28, "onset_of_direct_absorption_at_1_per_μm_eV": 3.49, "onset_above_band_gap_eV": 0.2, "onset_of_direct_absorption_at_10_per_μm_eV": 5.53, "direct_absorption_at_589_nm_per_μm": 0, "efficiency_of_an_ideal_solar_cell_0.5_μm_thick_by_direct_absorption_percent": 1.3}, "structure": {"cell": {"a": 6.915, "c": 10.225}, "sites": [["K", "4d", 0, 0.5, 0.25], ["Na", "2a", 0, 0, 0], ["Ir", "2b", 0, 0, 0.5], ["Cl", "4e", 0, 0, 0.2693], ["Cl", "8h", 0.2088, 0.3245, 0]], "relaxed_in": "r²SCAN+rVV10", "starting_structure": "a calculated one from the Open Quantum Materials Database"}, "ground_state": {"method": "r²SCAN+rVV10", "program": "dft", "energy_above_hull_meV_per_atom": 17, "magnetic_order": "none"}, "notes_on_the_results": {"notes": ["Every transition is moved up by 1.19 eV, which makes the least direct gap 3.34 eV, as in HSE06. The band gap in HSE06 is 3.30 eV, and without phonons nothing is absorbed between the two.", "The transition across r²SCAN+rVV10's least direct gap, at the zone-boundary point k = (0, 0, 1), is forbidden or nearly so: its Kane energy 2|p|²/m is under 0.01 eV. The first transition at that point whose mean Kane energy is 1 eV or more lies 1.83 eV higher.", "Some polarisation reaches 1 per μm at 3.48 eV, and at 3.58 eV all of them do, a spread of 0.11 eV. By axis, it is first reached at 3.48 eV across c and 3.58 eV along c.", "Up to 10 eV, the mean ε₂, smoothed by 0.1 eV, has peaks of 0.55 at 4.0 eV, 3.8 at 5.9 eV and 4.7 at 7.6 eV.", "Spin–orbit coupling, which is left out, narrows the least direct gap by 0.19 eV, and may move the onsets by as much."]}, "run_times": {"this_property": ["HSE06 single point with band energies (10 atoms, 4×4×4 k-mesh, bands at 1 k-point): 17 s on 16 vCPUs (Intel Xeon).", "r²SCAN+rVV10 single point with independent-particle optics (10 atoms, 4×4×4 k-mesh, 94 bands, k·p interpolation between the k-points): 29 s on 4 vCPUs (Intel Xeon).", "r²SCAN+rVV10 single point with independent-particle optics (10 atoms, 4×4×4 k-mesh, 1 k-point for the optics, 23 empty bands): 15 s on 4 vCPUs (Intel Xeon).", "Together these used 7.5 vCPU-minutes."]}}